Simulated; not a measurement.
{"formula": "ThS2", "space_group": "Pnma", "property": "Seebeck coefficient against doping and temperature", "of": {"carriers": "holes"}, "method": {"name": "Boltzmann equation at a constant relaxation time, on HSE06's bands with spin–orbit coupling, as our own script fitted them to its levels and r²SCAN's", "program": "The DFT code and BoltzTraP2 26.3.1", "known_error": "In our only tests with gaps over 1 eV in r²SCAN, on three oxides and TiCoSb, whose gaps reach 2.2 eV, it fell short of all 14 measured coefficients, typically by a third. Our checks add no k-points between the lines that a note describes, so a value can occasionally be off by several times what they show, above all where many bands cross near an edge, as in a supercell."}, "notes": ["Each mass is that of one parabolic band with as many holes and the same conductivity or Seebeck coefficient.", "The values without an axis are for grains of all orientations side by side.", "While one sign of carrier conducts, the coefficient depends on how the relaxation time changes with energy, and not on its length. The second set of values has scattering in proportion to the density of states, which in doped crystals missed measurements by more, nearly always falling short, and sometimes had the wrong sign.", "Doping only moves the Fermi level in the static crystal's bands, which is crude at 10²¹ per cm³. Phonon drag and polarons are left out, and whether the crystal can be so doped or so heated isn't calculated.", "The remaining notes are on the crystal's structure and ground state.", "A real form can lie above another if it is made at high pressure or temperature. DFT can also misrank two forms, as r²SCAN puts rutile above anatase, and hcp Co above bcc.", "The gap in r²SCAN is typically 20 to 30% too narrow, by our tests."], "caution": "Some of these results are doubtful; see the notes after them.", "structure": {"cell": {"a": 7.287, "b": 4.31, "c": 8.648}, "sites": [["Th", "4c", 0.2499, 0.25, 0.1163], ["S", "4c", 0.3605, 0.25, 0.4287], ["S", "4c", 0.4729, 0.25, 0.8354]], "relaxed_in": "r²SCAN", "starting_structure": "a measured one from the Crystallography Open Database"}, "values": {"net_doping_per_cm3": [1e+18, 1e+19, 1e+20, 1e+21], "seebeck_coefficient_microvolt_per_K": {"300 K": [439, 254, 130, 62], "600 K": [606, 411, 239, 108], "900 K": [693, 496, 307, 143]}, "seebeck_coefficient_with_scattering_by_density_of_states_microvolt_per_K": {"300 K": [348, 162, 40, 34], "600 K": [474, 280, 116, 58], "900 K": [562, 365, 185, 79]}, "seebeck_coefficient_by_axis_microvolt_per_K": {"a": {"300 K": [461, 276, 151, 61], "600 K": [631, 436, 258, 108], "900 K": [708, 510, 318, 143]}, "b": {"300 K": [444, 259, 137, 65], "600 K": [614, 420, 247, 112], "900 K": [702, 504, 315, 149]}, "c": {"300 K": [426, 239, 110, 60], "600 K": [580, 386, 218, 103], "900 K": [672, 475, 289, 135]}}, "conductivity_over_relaxation_time_1e18_per_ohm_m_s": {"300 K": [0.043, 0.41, 3.4, 31], "600 K": [0.035, 0.35, 3.3, 30], "900 K": [0.032, 0.31, 3.1, 28]}, "conductivity_over_relaxation_time_by_axis_1e18_per_ohm_m_s": {"a": {"300 K": [0.028, 0.28, 2.7, 30], "600 K": [0.028, 0.28, 2.9, 29], "900 K": [0.028, 0.28, 2.8, 27]}, "b": {"300 K": [0.042, 0.4, 3.5, 33], "600 K": [0.035, 0.35, 3.4, 33], "900 K": [0.033, 0.33, 3.3, 32]}, "c": {"300 K": [0.06, 0.57, 4.1, 28], "600 K": [0.041, 0.4, 3.6, 28], "900 K": [0.033, 0.33, 3.1, 26]}}, "undoped_seebeck_coefficient_microvolt_per_K": {"900 K": -120}, "undoped_seebeck_coefficient_with_scattering_by_density_of_states_microvolt_per_K": {"900 K": -565}, "undoped_seebeck_coefficient_by_axis_microvolt_per_K": {"a": {"900 K": -212}, "b": {"900 K": 87}, "c": {"900 K": -201}}, "undoped_conductivity_over_relaxation_time_1e18_per_ohm_m_s": {"900 K": 9.2e-05}, "undoped_conductivity_over_relaxation_time_by_axis_1e18_per_ohm_m_s": {"a": {"900 K": 9.1e-05}, "b": {"900 K": 8.1e-05}, "c": {"900 K": 0.0001}}, "undoped_carriers_of_each_sign_per_cm3": {"900 K": 1200000000000000.0}, "fermi_level_below_the_valence_band_top_eV": {"300 K": [-0.06, 0.0, 0.1, 0.27], "600 K": [-0.2, -0.08, 0.05, 0.26], "900 K": [-0.38, -0.2, -0.01, 0.23]}, "conductivity_mass_in_electron_masses": {"300 K": [0.65, 0.68, 0.82, 0.92], "600 K": [0.81, 0.81, 0.86, 0.95], "900 K": [0.89, 0.9, 0.91, 0.99]}, "seebeck_mass_in_electron_masses": {"300 K": [0.66, 0.7, 1.1, 2.1], "600 K": [1.2, 1.2, 1.4, 2.0], "900 K": [1.6, 1.6, 1.7, 1.9]}, "highest_power_factor_over_relaxation_time_1e10_W_per_m_K2_s": {"300 K": 12, "600 K": 35, "900 K": 58}, "doping_at_that_power_factor_per_cm3": {"300 K": 7e+20, "600 K": 8e+20, "900 K": 1e+21}, "seebeck_coefficient_at_that_power_factor_microvolt_per_K": {"300 K": 73, "600 K": 119, "900 K": 143}, "with_a_coefficient_of_at_least_100_microvolt_per_K": {"highest_power_factor_over_relaxation_time_1e10_W_per_m_K2_s": {"300 K": 9.5}, "doping_at_that_power_factor_per_cm3": {"300 K": 3e+20}, "seebeck_coefficient_at_that_power_factor_microvolt_per_K": {"300 K": 101}}, "gap_of_these_bands_eV": 1.75}, "ground_state": {"method": "r²SCAN", "program": "dft", "energy_above_hull_meV_per_atom": 13, "magnetic_order": "none"}, "notes_on_the_results": {"notes": ["The bands are r²SCAN's, corrected by a fit to HSE06's own levels at 45 k-points. Near the edges the fit misses a point that is left out of it by about 3 meV, on average.", "The bands have a gap of 1.75 eV, against a gap of 1.35 eV in r²SCAN with spin–orbit coupling. HSE06 places f bands only roughly, so these results would be unreliable if the narrow f bands of Th lay near a band edge, which this calculation doesn't tell.", "Within 0.3 eV of their top, the valence bands have maxima at Γ (one valley) and at Γ (one valley, 0.12 eV lower).", "The sums count the calculated bands' states within 1.2 eV of the band edges, with BoltzTraP2's limit on the Fermi function's argument (fd._FD_XMAX) set to 60. For the second set, our script finds the mean squared velocity at each energy in bins of 0.005 meV, on up to eight randomly shifted k-meshes.", "BoltzTraP2 interpolated the bands from 490 k-points that symmetry leaves distinct, and misses further points near the edges by about 1 meV. The crystal's lattice planes lie up to 8.6 Å apart, so each k-point near a band edge was put on a line of 12 across the zone, at right angles to those planes. As a check, the sums were repeated with lines of half as many, and with a Fourier series that is smoother from one line to the next, each time with other random shifts. That changes the given tables of Seebeck coefficients and conductivities by 4% or less, with a coefficient's size taken as at least 86 μV/K and at most 500.", "The undoped values hang on the gap, and the coefficient above all on the assumption that electrons and holes have the same relaxation time. At 900 K they hold only for a perfect crystal, since a real one's defects can outnumber so few carriers. At 300 and 600 K so few carriers cross the gap that they aren't given.", "The highest power factor is sought among the dopings of 10¹⁷ to 10²¹ per cm³ that give the coefficient the carriers' own sign, and leave the Fermi level within 0.5 eV of the gap. At 900 K it is still rising at one of those limits. At 300 K its coefficient is under 100 μV/K in size, so the carriers' own conduction of heat would leave a poor thermoelectric.", "The remaining notes are on the crystal's structure and ground state.", "The crystal lies 13 meV per atom above another structure of this formula, one from Alexandria in space group Fm-3m."]}, "run_times": {"this_property": ["r²SCAN+SOC single point with band energies, 5 runs (12 atoms, 32 k-points): from 10 s (bands at 11 k-points) to 44 s (bands at 97 k-points) on 16 vCPUs (AMD EPYC), summing to 1.9 min.", "Gaussian-process model of a hybrid's correction to the bands, 3 runs: 1 to 2 s each on 4 vCPUs (AMD EPYC), summing to 4 s.", "HSE06+SOC single point with band energies, 2 runs (12 atoms, 16 k-points, light settings): 1.9 min (bands at 16 k-points) and 2.2 min (bands at 20 k-points) on 16 vCPUs (AMD EPYC).", "r²SCAN+SOC single point with band energies, 3 runs (12 atoms, 32 k-points): from 84 s (bands at 102 k-points) to 98 s (bands at 101 k-points) on 16 vCPUs (Intel Xeon), summing to 4.6 min.", "BoltzTraP2, band interpolation and Boltzmann transport, 3 runs (12 atoms, 9 bands): from 7 s to 11 s (both of those: 490 irreducible k-points) on 4 vCPUs (Intel Xeon), summing to 28 s.", "BoltzTraP2, band interpolation and search for valleys (12 atoms, 9 bands, 191 irreducible k-points): 3 s on 4 vCPUs (Intel Xeon).", "Together these used 2.9 vCPU-hours."]}}